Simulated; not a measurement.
{"material": "amorphous SiO₂/largely crystalline HfO₂ with an oxide layer of 50% Ba and 50% Li", "family": "dipole layers between amorphous silica and largely crystalline hafnia", "design": {"dopant": "Li", "codopant": "Ba", "share": 50}, "added_cations_1e14_per_cm2": {"Ba": 3.63, "Li": 3.63}, "method": "Learned potentials made this structure. NEP89 quenched the two films, and PET-MAD relaxed them, and then, with every mass set to 25 u, melted the middle of the stack at 5000 K, held it at 3200 K for 4.5 ps, cooled it to 1400 K in 9 ps and then to 100 K, and relaxed it. r²SCAN at 500 eV (PAW, Γ point, dipole correction) then relaxed it for up to 12 steps, towards 0.12 eV/Å. Atoms tagged 0 stayed where the potentials put them, and those tagged 2 moved as one body. The undoped stacks' and crystalline oxides' values were calculated beforehand in the DFT code, with the same PAW files. A threshold shift is the vacuum step of a blank, which is the same stack with a layer of HfO₂, less this stack's.", "check_against_measurements": "This method missed its check: for six elements, differences between mean shifts were 0.32 V off, where 0.25 was allowed and predicting no change gives 0.44. That supports a large change's direction, and not its size. The other quantities are unchecked. No measured shift was compared for Ba. No measured shift was compared for Li.", "limits": "There is no silicon channel, gate metal or fixed charge, and the layer was put at the interface by hand. The potentials have no explicit long-range electrostatics. PET-MAD's energies favour large dipoles more than r²SCAN's do, so it probably exaggerates differences between layers. The slab's free faces can set its gap. The melt's height is fixed by an assumed volume for each oxide, which the added thickness mostly repeats.", "note": "This is one small glass. Its step scatters from glass to glass by 0.6 to 1.2 V, depending on the layer, so only the mean of many is a prediction. A state's shares are as the DFT code divides it among the atoms, and another division would give other shares.", "zero_of_the_shifts": "The blank only adds HfO₂ to HfO₂, which should shift nothing, yet its vacuum step lies 0.26 ± 0.05 V from that of the stack with no layer, for an unknown cause. So the zero of these shifts is unsure by about that much, and those from the blank were mostly more negative than the measured ones.", "threshold_shift_of_all_cells_V": {"mean": -1.158, "standard_error": 0.077, "cells": 126, "mean_from_the_stack_with_no_layer": -0.893}, "r2SCAN": {"vacuum_step_hafnia_less_silica_eV": 1.429, "slab_gap_eV": 2.79, "highest_filled_state_shares": {"Si": 0.0, "O": 0.95, "Hf": 0.04, "Li": 0.0, "Ba": 0.0}, "lowest_empty_state_shares": {"Si": 0.25, "O": 0.7, "Hf": 0.0, "Li": 0.04, "Ba": 0.01}, "threshold_shift_V": -3.346, "largest_force_left_eV_per_angstrom": 0.081, "dopants": {"Ba": {"effective_coordination_number": 4.45, "oxygen_bond_angstrom": 2.612, "share_of_its_oxygens_on_Si": 0.53, "share_of_its_oxygens_on_Hf": 0.67}, "Li": {"effective_coordination_number": 2.76, "oxygen_bond_angstrom": 1.976, "share_of_its_oxygens_on_Si": 1.0, "share_of_its_oxygens_on_Hf": 0.22}}, "Si_O_Si_bridges": 42, "oxygens_on_one_Si": 12, "O_O_bonds": 0}, "structure_from_the_learned_potentials": {"cell_angstrom": [10.5, 10.5, 28.0], "elements": "Si Si O O Si O Si O O O O O Si O O O Si O O O O Si O O Si O O O O O Si O O O O O O Si O O Si O O O Si O O O O O O Si O Si O O O Si O Si Si O Si Si Si Si Si O Si O Si O O O O Hf O Hf O O Hf O O Hf Hf Hf O Hf Hf O Hf O O O O O O O O Hf Hf O O O Hf Hf O Hf O O O O O Hf O O Hf Hf O O O Hf O O O O O Hf O O O Hf Hf O O O O Hf Hf Hf O O O O Li Ba O Li O Ba Li Li Ba Ba O O O O", "tags": "11101100101010010100111100111001100011101110011100100000011110100000011022212222111112112111122221212221221222112112221111211121112221221121212111111111111111", "positions_angstrom": [[10.27, 4.963, 10.825], [9.901, 5.741, 15.477], [9.598, 7.896, 9.638], [8.092, 8.083, 7.528], [0.212, 2.863, 8.834], [5.938, 3.934, 15.359], [3.524, 4.917, 7.554], [3.116, 3.634, 6.609], [1.748, 8.793, 9.905], [4.098, 6.416, 5.062], [4.146, 3.093, 11.102], [0.769, 2.7, 5.633], [0.471, 7.962, 10.648], [2.774, 8.664, 6.032], [2.64, 6.227, 7.195], [7.653, 1.58, 9.482], [5.498, 5.743, 5.694], [0.274, 4.385, 9.407], [1.29, 6.825, 5.106], [4.812, 10.078, 5.626], [4.313, 8.314, 9.916], [4.573, 4.513, 10.381], [0.15, 4.278, 15.516], [3.57, 0.351, 10.531], [6.309, 0.128, 5.82], [5.06, 5.32, 7.201], [5.474, 8.213, 12.328], [4.477, 5.905, 11.259], [3.552, 4.632, 9.138], [6.863, 2.955, 7.263], [2.055, 2.389, 6.589], [5.134, 1.9, 9.018], [0.045, 8.478, 12.064], [10.346, 6.828, 7.447], [1.585, 2.335, 8.147], [8.13, 5.674, 8.541], [0.487, 1.356, 12.756], [7.51, 1.016, 11.027], [5.912, 1.214, 11.492], [6.619, 6.899, 5.638], [10.157, 2.175, 11.721], [10.378, 1.912, 10.098], [6.642, 6.987, 10.309], [3.594, 10.123, 8.061], [2.75, 7.057, 5.801], [8.644, 5.298, 10.967], [6.196, 4.423, 10.038], [7.822, 9.975, 11.058], [6.418, 1.572, 5.061], [9.166, 7.465, 5.206], [8.501, 1.953, 11.941], [3.431, 10.082, 6.455], [10.021, 4.987, 5.696], [7.791, 7.989, 5.921], [2.642, 0.963, 6.091], [6.151, 4.342, 5.087], [6.517, 0.387, 7.405], [6.472, 9.35, 15.409], [0.659, 6.316, 11.001], [3.239, 9.509, 9.58], [4.634, 1.61, 10.534], [9.66, 3.036, 7.616], [7.363, 5.549, 9.98], [9.029, 7.041, 8.368], [10.364, 6.546, 5.836], [6.956, 3.012, 5.63], [6.589, 1.735, 8.291], [8.534, 3.008, 5.234], [9.867, 3.431, 6.041], [10.491, 3.807, 11.94], [5.166, 7.424, 10.997], [7.341, 9.453, 5.368], [6.027, 7.558, 22.933], [8.42, 9.307, 20.926], [3.22, 0.557, 22.88], [5.602, 4.046, 17.309], [5.698, 2.308, 21.122], [9.837, 0.554, 21.411], [6.027, 0.558, 22.933], [3.17, 9.308, 20.924], [0.447, 7.647, 17.57], [0.246, 7.14, 15.417], [1.415, 5.789, 17.438], [2.977, 2.35, 18.813], [0.366, 4.03, 17.709], [7.171, 9.307, 22.51], [1.581, 9.321, 17.195], [8.099, 2.278, 18.838], [4.585, 7.558, 21.406], [1.842, 7.616, 19.059], [2.932, 9.353, 18.809], [4.261, 2.284, 17.209], [6.75, 5.858, 17.172], [5.698, 5.807, 21.121], [3.169, 2.308, 20.924], [0.778, 0.554, 22.936], [3.169, 5.811, 20.924], [0.257, 0.936, 15.563], [8.468, 4.058, 22.885], [8.108, 5.826, 18.751], [1.923, 5.804, 22.511], [6.027, 4.059, 22.935], [0.448, 9.306, 21.123], [4.417, 9.311, 17.466], [7.172, 5.807, 22.511], [1.923, 2.305, 22.511], [9.369, 5.769, 17.079], [7.172, 2.306, 22.512], [0.777, 4.055, 22.939], [3.218, 4.057, 22.879], [7.043, 4.062, 18.893], [4.321, 7.478, 19.288], [8.419, 2.308, 20.927], [5.47, 7.455, 17.568], [1.797, 4.034, 19.181], [3.219, 7.558, 22.882], [9.835, 7.555, 21.411], [4.586, 4.058, 21.407], [4.335, 0.638, 19.264], [9.546, 4.173, 19.273], [9.482, 2.37, 17.401], [2.925, 5.778, 18.835], [0.447, 5.805, 21.124], [6.995, 0.495, 19.003], [4.238, 5.802, 17.258], [9.584, 7.51, 19.183], [0.447, 2.306, 21.126], [5.506, 0.619, 17.52], [7.039, 7.644, 18.91], [9.547, 0.54, 19.254], [0.779, 7.555, 22.936], [1.924, 9.304, 22.51], [9.835, 4.055, 21.412], [7.513, 9.307, 14.18], [8.468, 7.558, 22.886], [8.469, 0.556, 22.884], [9.601, 9.321, 17.271], [8.227, 9.346, 18.76], [4.587, 0.559, 21.408], [0.352, 0.59, 17.518], [5.698, 9.308, 21.12], [4.324, 4.047, 19.221], [8.419, 5.809, 20.926], [6.82, 2.215, 17.195], [8.014, 9.197, 9.453], [8.189, 2.519, 15.078], [1.567, 2.43, 17.268], [10.166, 6.789, 13.087], [7.006, 9.515, 16.963], [1.95, 2.468, 14.705], [7.342, 8.831, 12.397], [5.313, 10.006, 13.273], [10.13, 9.52, 14.314], [6.323, 5.996, 14.17], [5.643, 7.946, 15.515], [5.539, 0.18, 15.252], [8.882, 5.785, 14.229], [1.83, 0.593, 18.99]]}, "structure_after_r2SCAN": {"cell_angstrom": [10.5, 10.5, 28.0], "elements": "Si Si O O Si O Si O O O O O Si O O O Si O O O O Si O O Si O O O O O Si O O O O O O Si O O Si O O O Si O O O O O O Si O Si O O O Si O Si Si O Si Si Si Si Si O Si O Si O O O O Hf O Hf O O Hf O O Hf Hf Hf O Hf Hf O Hf O O O O O O O O Hf Hf O O O Hf Hf O Hf O O O O O Hf O O Hf Hf O O O Hf O O O O O Hf O O O Hf Hf O O O O Hf Hf Hf O O O O Li Ba O Li O Ba Li Li Ba Ba O O O O", "tags": "11101100101010010100111100111001100011101110011100100000011110100000011022212222111112112111122221212221221222112112221111211121112221221121212111111111111111", "positions_angstrom": [[10.282, 5.007, 10.842], [9.756, 6.118, 15.368], [9.613, 7.916, 9.614], [8.092, 8.083, 7.528], [0.222, 2.904, 8.838], [5.7, 4.34, 15.258], [3.524, 4.917, 7.554], [3.116, 3.634, 6.609], [1.758, 8.815, 9.862], [4.098, 6.416, 5.062], [4.143, 3.091, 11.083], [0.769, 2.7, 5.633], [0.487, 8.01, 10.645], [2.774, 8.664, 6.032], [2.64, 6.227, 7.195], [7.672, 1.609, 9.463], [5.498, 5.743, 5.694], [0.282, 4.425, 9.406], [1.29, 6.825, 5.106], [4.812, 10.078, 5.626], [4.312, 8.288, 9.824], [4.572, 4.518, 10.383], [0.049, 4.687, 15.414], [3.616, 0.337, 10.528], [6.309, 0.128, 5.82], [5.06, 5.32, 7.201], [5.408, 8.295, 12.237], [4.451, 5.926, 11.218], [3.553, 4.617, 9.125], [6.863, 2.955, 7.263], [2.055, 2.389, 6.589], [5.131, 1.9, 8.996], [0.089, 8.613, 12.024], [10.346, 6.828, 7.447], [1.585, 2.335, 8.147], [8.13, 5.674, 8.541], [0.638, 1.391, 12.648], [7.557, 1.054, 11.024], [5.956, 1.254, 11.453], [6.619, 6.899, 5.638], [10.218, 2.212, 11.707], [10.378, 1.943, 10.075], [6.632, 6.979, 10.295], [3.594, 10.123, 8.061], [2.75, 7.057, 5.801], [8.65, 5.287, 10.945], [6.191, 4.422, 10.03], [7.889, 10.018, 11.023], [6.418, 1.572, 5.061], [9.166, 7.465, 5.206], [8.562, 1.978, 11.937], [3.431, 10.082, 6.455], [10.021, 4.987, 5.696], [7.791, 7.989, 5.921], [2.642, 0.963, 6.091], [6.151, 4.342, 5.087], [6.517, 0.387, 7.405], [6.309, 9.839, 15.308], [0.657, 6.371, 10.986], [3.252, 9.508, 9.575], [4.654, 1.618, 10.527], [9.66, 3.036, 7.616], [7.362, 5.549, 9.987], [9.029, 7.041, 8.368], [10.364, 6.546, 5.836], [6.956, 3.012, 5.63], [6.589, 1.735, 8.291], [8.534, 3.008, 5.234], [9.867, 3.431, 6.041], [10.532, 3.843, 11.934], [5.153, 7.434, 10.942], [7.341, 9.453, 5.368], [5.824, 8.034, 22.809], [8.217, 9.782, 20.802], [3.017, 1.033, 22.756], [5.391, 4.498, 17.217], [5.496, 2.783, 20.998], [9.634, 1.03, 21.287], [5.824, 1.034, 22.809], [2.967, 9.784, 20.799], [0.258, 8.116, 17.455], [0.077, 7.533, 15.268], [1.204, 6.254, 17.34], [2.774, 2.8, 18.702], [0.169, 4.478, 17.611], [6.968, 9.782, 22.386], [1.396, 9.788, 17.039], [7.891, 2.746, 18.735], [4.382, 8.033, 21.282], [1.631, 8.098, 18.937], [2.736, 9.823, 18.687], [4.04, 2.733, 17.07], [6.543, 6.312, 17.028], [5.496, 6.282, 20.997], [2.966, 2.784, 20.8], [0.575, 1.03, 22.812], [2.966, 6.286, 20.8], [-0.029, 1.402, 15.443], [8.265, 4.534, 22.761], [7.91, 6.289, 18.631], [1.72, 6.28, 22.387], [5.824, 4.534, 22.811], [0.245, 9.782, 20.999], [4.237, 9.778, 17.346], [6.969, 6.282, 22.387], [1.72, 2.781, 22.387], [9.162, 6.159, 16.928], [6.969, 2.782, 22.387], [0.574, 4.531, 22.815], [3.015, 4.533, 22.755], [6.836, 4.538, 18.779], [4.11, 7.944, 19.152], [8.216, 2.784, 20.803], [5.252, 7.907, 17.443], [1.594, 4.488, 19.063], [3.016, 8.034, 22.758], [9.632, 8.031, 21.287], [4.383, 4.534, 21.283], [4.127, 1.112, 19.132], [9.338, 4.654, 19.152], [9.274, 2.844, 17.296], [2.72, 6.242, 18.717], [0.244, 6.281, 21.0], [6.785, 0.955, 18.902], [4.023, 6.269, 17.119], [9.379, 7.959, 19.038], [0.244, 2.781, 21.002], [5.31, 1.088, 17.41], [6.832, 8.119, 18.755], [9.339, 1.01, 19.116], [0.576, 8.031, 22.812], [1.721, 9.78, 22.386], [9.632, 4.531, 21.288], [7.322, 9.741, 14.053], [8.266, 8.033, 22.762], [8.266, 1.032, 22.76], [9.41, 9.767, 17.144], [8.028, 9.811, 18.644], [4.384, 1.034, 21.284], [0.132, 1.045, 17.414], [5.495, 9.784, 20.996], [4.119, 4.511, 19.073], [8.216, 6.285, 20.802], [6.612, 2.685, 17.1], [8.232, 9.324, 9.434], [8.014, 2.912, 15.006], [1.356, 2.856, 17.165], [10.22, 7.146, 13.194], [6.857, 10.054, 16.83], [1.862, 2.832, 14.694], [7.24, 8.98, 12.376], [5.133, 10.075, 13.21], [9.987, 9.924, 14.214], [6.226, 6.399, 14.216], [5.467, 8.442, 15.4], [5.356, 0.641, 15.106], [8.781, 6.114, 14.083], [1.613, 1.041, 18.877]]}, "run_times": ["melt and quench of 2 cells with the learned potential PET-MAD, 64 runs (158 atoms): 1,966 to 4,964 s each on 4 vCPUs (AMD EPYC, Intel Xeon).", "r²SCAN relaxation, 126 runs (158 atoms): 101 to 1,729 s each on 16 vCPUs (AMD EPYC, Intel Xeon).", "HSE06 single point, 4 runs (158 atoms): 410 to 620 s each on 16 vCPUs (AMD EPYC)."]}